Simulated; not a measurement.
{"formula": "BaZnIn3", "space_group": "I-4m2", "property": "electric field gradients and quadrupole couplings", "method": {"name": "r²SCAN", "program": "dft", "known_error": "In our tests on 74 crystals, 83 quadrupole couplings of various elements lay typically 10% from the measured ones, and within 25% four times in five, though small ones can be far off."}, "notes": ["The gradients are for atoms at rest. Vzz is the tensor's principal value of largest size. A coupling is the size of eQVzz/h, for the isotope's tabulated quadrupole moment Q (Stone, IAEA, INDC(NDS)-0833, 2021). A site's number counts its element's sites in the structure's order.", "Spin–orbit coupling is left out, which can move the gradients at and beside In. In our tests it moved some heavy elements' by next to nothing, and Bi's in Bi₂Se₃ by over half."], "caution": "Some of these results are doubtful; see the notes after them.", "structure": {"cell": {"a": 4.83, "c": 12.011}, "sites": [["Ba", "2a", 0, 0, 0], ["Zn", "2c", 0, 0.5, 0.25], ["In", "2d", 0, 0.5, 0.75], ["In", "4e", 0, 0, 0.3802]], "relaxed_in": "r²SCAN", "starting_structure": "a calculated one from the Open Quantum Materials Database"}, "values": {"sites": {"Ba": {"Vzz_1e21_V_per_m2": 3.38, "asymmetry": 0.0, "isotope": "137Ba", "quadrupole_coupling_size_MHz": 19.3, "highest_NQR_line_MHz": 9.64}, "Zn": {"Vzz_1e21_V_per_m2": -3.59, "asymmetry": 0.0, "isotope": "67Zn", "quadrupole_coupling_size_MHz": 10.6, "highest_NQR_line_MHz": 3.18}, "In1": {"Vzz_1e21_V_per_m2": -8.83, "asymmetry": 0.0, "Vzz_axis": "along c", "isotope": "115In", "quadrupole_coupling_size_MHz": 165, "highest_NQR_line_MHz": 27.5}, "In2": {"Vzz_1e21_V_per_m2": 1.11, "asymmetry": 0.01, "Vzz_axis": "at right angles to c", "isotope": "115In", "quadrupole_coupling_size_MHz": 20.7, "highest_NQR_line_MHz": 3.44}}}, "ground_state": {"method": "r²SCAN", "program": "dft", "energy_above_hull_meV_per_atom": 41, "magnetic_order": "none"}, "notes_on_the_results": {"notes": ["By Löwdin's projections, In1's p orbital along the axis of Vzz holds 0.77 electrons, and the two across it 0.72 each on average; In2's p orbital along the axis of Vzz holds 0.91 electrons, and the two across it 0.75 each on average. These counts move charge from anions to cations, so they compare only between sites with like neighbours, and to about 0.03 electron. In our tests an imbalance of under 0.2 electron followed the gradient poorly.", "At Ba and Zn, a coarser mesh of k-points may change the gradient by up to a quarter, or by 0.04 × 10²¹ V/m² where it is small.", "The remaining notes are on the crystal's structure and ground state.", "The crystal lies 41 meV per atom above another structure of this formula, one from the Materials Project in space group I4mm."]}, "run_times": {"this_property": ["r²SCAN single point with electric field gradients (5 atoms, 3,087 k-points): 21 s on 16 vCPUs (Intel Xeon).", "r²SCAN single point with electric field gradients (5 atoms, 1,600 k-points): 37 s on 4 vCPUs (Intel Xeon).", "r²SCAN single point (5 atoms, 600 k-points): 23 s on 4 vCPUs (Intel Xeon).", "Together these used 9.6 vCPU-minutes."]}}